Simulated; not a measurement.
{"formula": "InSn2", "space_group": "I4/mmm", "property": "orbital make-up of the electronic states", "method": {"name": "r²SCAN, with Löwdin's projections of the states", "program": "our DFT code", "known_error": "In our tests on 61 crystals, our DFT code and VASP agreed within 0.05 eV on a centre and 1 point on a share nine times in ten, but another choice of orbitals often changes a share by 10 to 60% of itself, and typically moves a centre by 0.1 eV, or by 0.3 for an early metal's d and 0.7 for a metal's p."}, "notes": ["Our DFT code projects the states on free atoms' orbitals, made orthogonal by Löwdin's method, and our own script averages over energy, so counts and shares are approximate.", "A shell's centre is the mean energy of the middle 80% of its filled states, over all its element's atoms, and its marks are the means around their 10% and 90% points. Its count includes its share of the bonds, so a formally empty shell has one too.", "Energies are from the Fermi level, and states are counted down to −17 eV. A shell may have gaps between its marks, so its centre is a mean and needn't be a level. Weight in a distant band can pull a mark far out, and the centre too.", "Densities of states are of both spins, and are converged to about 5%, except beside narrow peaks and in dips. Those at the Fermi level are averaged over about 0.1 eV, so beside a steep edge they take in its tail.", "The rest of the states lies in shells that aren't named, such as most elements' outer s, or in no orbital, as between the atoms.", "These states are calculated without spin–orbit coupling, which would split In 5p and Sn 5p.", "The remaining notes are on the crystal's structure and ground state.", "r²SCAN puts grey tin, the reference for Sn, about 0.1 eV per atom too far below white tin, the metal (against the real difference in Mehl et al., arXiv:2010.07168). So a metal's formation energy can be about 0.1 eV too high for each Sn atom, as our fit to measured intermetallics also finds, with a wide scatter. That changes its energy above the hull only where elemental Sn is a competing phase."], "values": {"filled_shells": {"In 5s": {"electrons_per_atom": 1.4, "centre_eV": -4.4, "lower_mark_eV": -8.5, "upper_mark_eV": -1.0}, "In 5p": {"electrons_per_atom": 1.7, "centre_eV": -4.07, "lower_mark_eV": -9.0, "upper_mark_eV": -0.6}, "Sn 5s": {"electrons_per_atom": 1.7, "centre_eV": -6.47, "lower_mark_eV": -9.9, "upper_mark_eV": -1.8}, "Sn 5p": {"electrons_per_atom": 2.2, "centre_eV": -3.28, "lower_mark_eV": -8.2, "upper_mark_eV": -0.6}}, "states_at_the_fermi_level_per_eV_per_atom": 0.46, "mean_states_per_eV_per_atom_in_ranges_from_the_fermi_level": {"−1.5 to 0 eV": 0.46, "−0.3 to 0 eV": 0.46, "0 to 0.3 eV": 0.5, "0 to 1.5 eV": 0.52}, "shares_at_the_fermi_level_percent": {"Sn 5p": 57, "In 5p": 19, "Sn 5s": 12, "In 5s": 9, "the rest": 3}, "states_at_the_fermi_level_per_eV_per_atom_of_its_element": {"In 5s": 0.12, "In 5p": 0.26, "Sn 5s": 0.084, "Sn 5p": 0.4}}, "structure": {"cell": {"a": 3.446, "c": 13.67}, "sites": [["In", "2a", 0, 0, 0], ["Sn", "4e", 0, 0, 0.3323]], "relaxed_in": "r²SCAN", "starting_structure": "a calculated one from the Alexandria database"}, "ground_state": {"method": "r²SCAN", "program": "our DFT code", "energy_above_hull_meV_per_atom": 160, "magnetic_order": "none"}, "notes_on_the_results": {"notes": ["Within 1.5 eV of the Fermi level the density of states, per eV and atom and averaged over about 0.1 eV, is highest (0.55) at the upper end of that range. Within 1.5 eV of the Fermi level it is lowest (0.37) at −1.25 eV."]}, "run_times": {"this_property": ["Our DFT code, r²SCAN single point with density of states (3 atoms, 11×11×11 k-mesh, 20×20×20 k-mesh for the density of states): 17 s on 4 vCPUs (AMD EPYC)."]}}